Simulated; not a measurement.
{"subject": "AlSb with Zn on 3.12% of the Al sites (5.4×10²⁰ cm⁻³)", "series": ["Dopants on 3.12% of the Al sites of AlSb (5.4×10²⁰ cm⁻³)", "Zn on Al in AlSb"], "host": {"name": "AlSb", "space_group": "F-43m", "conventional_vectors_ang": {"a": [6.158, 0.0, 0.0], "b": [0.0, 0.0, 6.158], "c": [0.0, -6.158, 0.0]}, "about": "Its lattice was relaxed beforehand in our DFT code, with r²SCAN+rVV10.", "conduction_edge_at": "0.88 of the way from Γ to X", "valence_edge_at": "Γ"}, "cell": {"about": "One neutral dopant in a periodic cell with the undoped lattice, so the dopants form an ordered array, all of them substitutional, with no pairs, clusters or compensating defects. It doesn't show whether so much can be dissolved, or how much of it would be active in a real sample. In particular, one neutral dopant can't form a negative DX centre by taking another's electron.", "formula": "Al31Sb32Zn", "nearest_dopants_apart_ang": 12.3, "vectors_ang": [[12.316, 0.0, 0.0], [0.0, 12.316, 0.0], [0.0, 0.0, 12.316]]}, "structure": {"method": "r²SCAN in VASP 6.6.1 (our patched build), on a k-mesh of 3×3×3, through Γ, with our own optimiser. PBEsol first relaxed 6 starts with no symmetry in a cell of 64 atoms: the dopant on its site, with its neighbours moved out or in, with a bond broken in either of two ways, and shaken. r²SCAN then relaxed the lowest few there, each with the symmetry that it nearly had, and the best once more with no symmetry and a bond stretched. A form with less symmetry is taken only if it's lower by about 0.03 eV. In r²SCAN, a dopant whose valence differs from the replaced atom's began with a moment, and unless one is given lost it, or was lower without it. A hybrid's own relaxation, which wasn't run, might trap a carrier that this leaves free.", "site": "Al site, beside 4 Sb", "point_group": "-43m", "keeps_the_site's_symmetry": true, "dopant's_move_ang": 0.0, "bonds_ang": ["Sb 2.625", "Sb 2.625", "Sb 2.625", "Sb 2.625"], "the_replaced_atom's_bonds_ang": ["Sb 2.667", "Sb 2.667", "Sb 2.667", "Sb 2.667"], "atoms_near_the_dopant_ang": ["Zn 0.000 0.000 0.000", "Sb 1.516 -1.515 -1.515", "Sb 1.516 1.516 1.516", "Sb -1.515 -1.515 1.516", "Sb -1.515 1.516 -1.515"]}, "lattice_strain": {"method": "r²SCAN in VASP 6.6.1 (our patched build): the doped cell's stress, less the undoped cell's and corrected for the plane waves' cutoff and the forces left on its atoms, over the host's stiffness. This is the strain that would free the cell, to first order, averaged over the dopant's orientations. It includes the free carriers' own effect. The bands below are at the undoped lattice, and the gap's further change is the undoped host's under this strain, in r²SCAN.", "known_error": "Against measured lattices, for 17 dopants in Si, Ge, diamond, GaAs, GaSb and two oxides, the median error in the strain over the dopants' density was 0.25 Å³, or 9%, with every sign right, which passed our check. In those oxides, Nb's in SrTiO₃ was 1% too large, and Sn's in In₂O₃ 37% too small. It has no layered host.", "mean_linear_strain_percent": -0.06, "linear_strain_over_the_dopants'_density_ang3": -1.12, "gap's_further_change_eV": -0.002}, "bands": {"method": "Each method is a self-consistent run in VASP 6.6.1 (our patched build) on the structure above, with a Gaussian smearing of 0.08 eV and no spin–orbit coupling. Our own script unfolds its orbitals by projecting them on the host's Bloch states. A doped cell's band edge is where most of the weight of the host's edge state has gone, so the dopant's own states may lie in the gap beyond it. Where the dopant splits degenerate states, an edge or valley is the mean of those that fold onto one k-point of the cell. Changes are from the same cell with no dopant, and an edge's own shift is against the mean potential at the cores of the host's atoms beyond the dopant's neighbours. A share on an atom is that of the weight within all the atoms' spheres. Carriers count as free where over half of their orbital (or 35%, if that gives a whole number of them) lies on the host's few states nearest the edge, or nearly all on its nearest dozen, and the edge itself holds some. Two filled orbitals that share one such state evenly count as one. The plane waves reach 430 eV, with the PAW files Al_GW, Sb_GW and Zn_GW. The undoped host's Fermi surface for that many carriers comes from fine k-meshes of its primitive cell, in the same method, at 0 K, and gives the rigid bands' values. The unfolded band's shift and slope at 4 pairs of k-points then give the values with the dopant, and those with the same carriers in a uniform background in its place. Those points lie away from the array's Bragg planes, on HSE06's surface for the nearest of 0.5, 1, 2 or 3 carriers in the cell. An ordered array also slows an orbital just by mixing in the host's states that it folds nearby, as a random alloy wouldn't. So the slope is divided by that which the same mixture of up to 14 of the nearest would have in the rigid bands. The Fermi level and the edges keep the array's repulsion between those states, except among nearly level ones, whose mean is taken. The optical mass is ne²/ε₀ωp², with ωp unscreened, so a measured plasma edge lies lower by about √ε∞. It has no enhancement by phonons. None of these functionals has the carriers' dynamical screening, which narrows a real doped crystal's gap, and only the hybrid has part of their exchange. The array folds host states near the valence edge onto each other, and the dopant's self-consistent potential mixes them. The scattering potential is the root-mean-square matrix element between those that first become nearly level, about 0.21 eV from the edge and 0.51 Å⁻¹ apart, times the cell's volume. Where a second band is nearly level at the same wavevector, the mean includes the element with it too, which may be zero by symmetry. In the Born approximation the rate of scattering between them goes as its square. It isn't a mobility, and says nothing of scattering between other states. It's left out where the dopant mixes them strongly with further levels.", "known_error": "The masses missed our check against measured plasma energies: for 10 pairs of host and dopant, HSE06's median error was 32%, and the meta-GGAs' 19 to 34%. In HSE06, Mo in In₂O₃ got no mass, and counts as a miss. P in Ge was within 1%, Sn in In₂O₃ about 10% too light, C in GaAs 45% too heavy, and Nb in SrTiO₃ 65% too light. Two labs' masses for Al in ZnO themselves differ by a factor of 1.8. The rise of the absorption edge, or of the Fermi level over the valence edge, missed our check: for 10 donors in oxides and GaN, HSE06's was always above the measured one, by a median of 0.24 eV, or 82%, and the meta-GGAs' by 0.23 to 0.29 eV. It had the right order in 39 of the 41 pairs of one lab's samples that differ by over 0.05 eV. The gap's narrowing by carriers missed our check: for Si in β-Ga₂O₃ and Zn in GaAs, HSE06 gave only about 12% of that inferred from measurements, and the meta-GGAs about 5%. In our tests on F in ZnO and Al in Si, a cutoff of 620 eV with finer grids moved the meta-GGAs' change of gap, Fermi level and mass by at most 1%. For Al in 54 atoms of Si, a finer k-mesh moved HSE06's by 3%, 1% and under 1%. The array's shape matters. For 147 dopants in two shapes of cell, scaled to one concentration, r²SCAN's change of gap differed by a median of 0.012 eV (28% of it), and for one in ten by over 0.04 eV, or more than its own size. Between two shapes of cell, for 120 donors and acceptors in r²SCAN, the dopant's effect on the Fermi level differed by a median of 0.006 eV (2% of its depth), and for one in ten by over 0.04 eV (9%). Its effect on the mass differed by under 4% of the mass for nine in ten.", "HSE06, a screened hybrid": {"k_mesh": "2×2×2, shifted off Γ", "spin": "It was run without spin.", "outcome": "Each dopant gives 1 free hole to the host's valence band, or 5.4×10²⁰ cm⁻³.", "undoped_gap_eV": 1.739, "gap_change_eV": -0.052, "conduction_edge": {"shift_eV": 0.051, "weight_kept_percent": 99, "on_the_dopant_percent": 0.7}, "valence_edge": {"shift_eV": 0.103, "weight_kept_percent": 97, "on_the_dopant_percent": 1.4}, "next_valleys": [{"band": "conduction", "at": "L", "from_the_edge_when_undoped_eV": 0.191, "change_eV": -0.003}, {"band": "conduction", "at": "Γ", "from_the_edge_when_undoped_eV": 0.527, "change_eV": -0.006}], "free_holes": {"with_the_dopant": {"fermi_level_below_the_valence_edge_eV": 0.173, "fermi_level_below_the_conduction_edge_eV": 1.861, "optical_mass_in_electron_masses": 0.403, "unscreened_plasma_energy_eV": 1.35}, "undoped_in_a_uniform_background": {"gap_change_eV": 0.001, "fermi_level_below_the_valence_edge_eV": 0.18, "optical_mass_in_electron_masses": 0.403, "unscreened_plasma_energy_eV": 1.35}, "undoped_with_rigid_bands": {"fermi_level_below_the_valence_edge_eV": 0.177, "optical_mass_in_electron_masses": 0.405, "unscreened_plasma_energy_eV": 1.35, "states_at_the_fermi_level_per_eV_cm3": 4.6e+21}}, "band_at_the_fermi_surface": {"slope_over_the_undoped_band's": 1.01, "at_each_pair_of_k_points": [1.01, 1.01, 1.0, 1.0], "with_only_the_seven_nearest_put_down_to_the_array": 0.99, "with_the_array's_own_slowing": 0.97, "weight_kept_percent": 93, "on_the_dopant_percent": 1.7, "mostly_in_its_shell": "p", "on_the_replaced_atom_when_undoped_percent": 0.4}, "scattering_potential_for_holes_eV_ang3": 63.0}, "r²SCAN, a meta-GGA": {"k_mesh": "6×6×6, shifted off Γ", "spin": "It was run without spin.", "outcome": "Each dopant gives 1 free hole to the host's valence band, or 5.4×10²⁰ cm⁻³.", "undoped_gap_eV": 1.469, "gap_change_eV": -0.036, "conduction_edge": {"shift_eV": 0.052, "weight_kept_percent": 99, "on_the_dopant_percent": 0.8}, "valence_edge": {"shift_eV": 0.088, "weight_kept_percent": 96, "on_the_dopant_percent": 1.6}, "next_valleys": [{"band": "conduction", "at": "L", "from_the_edge_when_undoped_eV": 0.229, "change_eV": -0.007}, {"band": "conduction", "at": "Γ", "from_the_edge_when_undoped_eV": 0.626, "change_eV": -0.013}], "free_holes": {"with_the_dopant": {"fermi_level_below_the_valence_edge_eV": 0.168, "fermi_level_below_the_conduction_edge_eV": 1.601, "optical_mass_in_electron_masses": 0.41, "unscreened_plasma_energy_eV": 1.34}, "undoped_in_a_uniform_background": {"gap_change_eV": 0.017, "fermi_level_below_the_valence_edge_eV": 0.174, "optical_mass_in_electron_masses": 0.41, "unscreened_plasma_energy_eV": 1.34}, "undoped_with_rigid_bands": {"fermi_level_below_the_valence_edge_eV": 0.174, "optical_mass_in_electron_masses": 0.409, "unscreened_plasma_energy_eV": 1.34, "states_at_the_fermi_level_per_eV_cm3": 4.7e+21}, "rigid_bands'_change_with_spin_orbit_coupling": {"fermi_level's_depth_eV": 0.132, "optical_mass_percent": 24}}, "band_at_the_fermi_surface": {"slope_over_the_undoped_band's": 1.0, "at_each_pair_of_k_points": [1.0, 1.0, 1.0, 0.99], "with_only_the_seven_nearest_put_down_to_the_array": 0.98, "with_the_array's_own_slowing": 0.96, "weight_kept_percent": 92, "on_the_dopant_percent": 2.0, "mostly_in_its_shell": "p", "on_the_replaced_atom_when_undoped_percent": 0.4}, "scattering_potential_for_holes_eV_ang3": 62.0}, "TASK, a meta-GGA made for band gaps": {"k_mesh": "6×6×6, shifted off Γ", "spin": "It was run without spin.", "outcome": "Each dopant gives 1 free hole to the host's valence band, or 5.4×10²⁰ cm⁻³.", "undoped_gap_eV": 2.083, "gap_change_eV": -0.045, "conduction_edge": {"shift_eV": 0.056, "weight_kept_percent": 99, "on_the_dopant_percent": 0.8}, "valence_edge": {"shift_eV": 0.1, "weight_kept_percent": 96, "on_the_dopant_percent": 1.7}, "next_valleys": [{"band": "conduction", "at": "L", "from_the_edge_when_undoped_eV": 0.373, "change_eV": -0.012}, {"band": "conduction", "at": "Γ", "from_the_edge_when_undoped_eV": 0.956, "change_eV": -0.023}], "free_holes": {"with_the_dopant": {"fermi_level_below_the_valence_edge_eV": 0.172, "fermi_level_below_the_conduction_edge_eV": 2.21, "optical_mass_in_electron_masses": 0.403, "unscreened_plasma_energy_eV": 1.35}, "undoped_in_a_uniform_background": {"gap_change_eV": 0.019, "fermi_level_below_the_valence_edge_eV": 0.181, "optical_mass_in_electron_masses": 0.402, "unscreened_plasma_energy_eV": 1.35}, "undoped_with_rigid_bands": {"fermi_level_below_the_valence_edge_eV": 0.181, "optical_mass_in_electron_masses": 0.401, "unscreened_plasma_energy_eV": 1.36, "states_at_the_fermi_level_per_eV_cm3": 4.5e+21}}, "band_at_the_fermi_surface": {"slope_over_the_undoped_band's": 0.99, "at_each_pair_of_k_points": [1.0, 1.0, 0.99, 0.99], "with_only_the_seven_nearest_put_down_to_the_array": 0.98, "with_the_array's_own_slowing": 0.95, "weight_kept_percent": 91, "on_the_dopant_percent": 2.2, "mostly_in_its_shell": "p", "on_the_replaced_atom_when_undoped_percent": 0.4}, "scattering_potential_for_holes_eV_ang3": 71.0}, "LAK, a meta-GGA made for gaps and bonding": {"k_mesh": "6×6×6, shifted off Γ", "spin": "It was run without spin.", "outcome": "Each dopant gives 1 free hole to the host's valence band, or 5.4×10²⁰ cm⁻³.", "undoped_gap_eV": 1.645, "gap_change_eV": -0.045, "conduction_edge": {"shift_eV": 0.051, "weight_kept_percent": 99, "on_the_dopant_percent": 0.8}, "valence_edge": {"shift_eV": 0.096, "weight_kept_percent": 96, "on_the_dopant_percent": 1.8}, "next_valleys": [{"band": "conduction", "at": "L", "from_the_edge_when_undoped_eV": 0.216, "change_eV": -0.005}, {"band": "conduction", "at": "Γ", "from_the_edge_when_undoped_eV": 0.705, "change_eV": -0.014}], "free_holes": {"with_the_dopant": {"fermi_level_below_the_valence_edge_eV": 0.172, "fermi_level_below_the_conduction_edge_eV": 1.772, "optical_mass_in_electron_masses": 0.414, "unscreened_plasma_energy_eV": 1.33}, "undoped_in_a_uniform_background": {"gap_change_eV": 0.014, "fermi_level_below_the_valence_edge_eV": 0.18, "optical_mass_in_electron_masses": 0.414, "unscreened_plasma_energy_eV": 1.34}, "undoped_with_rigid_bands": {"fermi_level_below_the_valence_edge_eV": 0.18, "optical_mass_in_electron_masses": 0.412, "unscreened_plasma_energy_eV": 1.34, "states_at_the_fermi_level_per_eV_cm3": 4.5e+21}}, "band_at_the_fermi_surface": {"slope_over_the_undoped_band's": 1.0, "at_each_pair_of_k_points": [1.0, 1.0, 0.99, 0.99], "with_only_the_seven_nearest_put_down_to_the_array": 0.97, "with_the_array's_own_slowing": 0.95, "weight_kept_percent": 91, "on_the_dopant_percent": 2.4, "mostly_in_its_shell": "p", "on_the_replaced_atom_when_undoped_percent": 0.5}, "scattering_potential_for_holes_eV_ang3": 69.0}, "agreement": "The methods agree on the number of free carriers. At the undoped lattice the gap narrows in HSE06, r²SCAN, TASK and LAK. Against the rigid bands', the optical mass changes by no more than 8% in HSE06, r²SCAN, TASK and LAK."}, "run_times": ["PBEsol relaxation of a doped cell in VASP, 6 runs (64 atoms): 237 to 568 s each on 8 vCPUs (AMD EPYC, Intel Xeon).", "r²SCAN relaxation of a doped cell in VASP, 2 runs (64 atoms): 355 to 1,852 s each on 32 vCPUs (AMD EPYC).", "r²SCAN bands of the doped cell in VASP (64 atoms): 490 s on 32 vCPUs (AMD EPYC).", "r²SCAN stress of the doped cell in VASP (64 atoms): 1,437 s on 16 vCPUs (Intel Xeon).", "r²SCAN stress of the undoped cell in VASP (64 atoms): 745 s on 16 vCPUs (AMD EPYC).", "r²SCAN bands of the undoped cell in VASP (64 atoms): 651 s on 32 vCPUs (Intel Xeon).", "r²SCAN bands of the undoped cell with carriers in a uniform background in VASP (64 atoms): 618 s on 32 vCPUs (Intel Xeon).", "TASK bands of the doped cell in VASP (64 atoms): 785 s on 32 vCPUs (AMD EPYC).", "TASK bands of the undoped cell in VASP (64 atoms): 581 s on 32 vCPUs (Intel Xeon).", "TASK bands of the undoped cell with carriers in a uniform background in VASP (64 atoms): 919 s on 32 vCPUs (AMD EPYC).", "LAK bands of the doped cell in VASP (64 atoms): 520 s on 32 vCPUs (AMD EPYC).", "LAK bands of the undoped cell in VASP (64 atoms): 618 s on 32 vCPUs (AMD EPYC).", "LAK bands of the undoped cell with carriers in a uniform background in VASP (64 atoms): 630 s on 32 vCPUs (Intel Xeon).", "HSE06 bands of the doped cell in VASP (64 atoms): 2,718 s on 32 vCPUs (AMD EPYC).", "HSE06 bands of the undoped cell in VASP (64 atoms): 3,403 s on 32 vCPUs (Intel Xeon).", "HSE06 bands of the undoped cell with carriers in a uniform background in VASP (64 atoms): 2,501 s on 32 vCPUs (Intel Xeon)."]}